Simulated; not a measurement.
{"formula": "CuGaS2", "space_group": "I-42d", "property": "the band gap in LAK, TASK, mTASK or HLE17, semilocal stand-ins for a hybrid", "method": {"name": "a meta-GGA made for gaps, starting from the crystal as relaxed in r²SCAN", "program": "VASP 6.6.1", "settings": {"functional": "TASK"}, "run_in": "TASK", "in_general": "Each meta-GGA is self-consistent on the ground state's structure and magnetic order, without spin–orbit coupling. In our tests against measured gaps, mean errors for s–p semiconductors and wide-gap insulators were: TASK +0.1 and −0.5 eV, mTASK +0.4 and +0.5, LAK −0.2 and −2.4, HLE17 −0.3 and −1.7, and r²SCAN −0.6 and −2.5. All were low for oxides with empty d shells, and TASK averaged −0.7 in oxides and fluorides. VASP gives the levels, and our own scripts find the band edges. Any check in GPAW calls Libxc through a wrapper of our own for LAK and HLE17, and makes some of its PAW files afresh."}, "structure": {"cell": {"a": 5.319, "c": 10.513}, "sites": [["Cu", "4a", 0, 0, 0], ["Ga", "4b", 0, 0, 0.5], ["S", "8d", 0.2501, 0.25, 0.125]], "relaxed_in": "r²SCAN", "starting_structure": "a measured one from the Crystallography Open Database"}, "values": {"band_gap_in_TASK_in_eV": 1.9, "excess_of_the_least_direct_gap_over_the_band_gap_in_TASK_in_eV": 0}, "notes_on_the_results": {"notes": ["Band gap in TASK, by VASP, on the structure that r²SCAN gave: 1.90 eV, direct, at Γ.", "Band gap in r²SCAN itself, by our DFT code in the ground state: 1.25 eV, direct, at Γ."]}, "run_times": {"this_calculation": ["VASP, TASK ground state and band-edge search (8 atoms, 75 k-points): 84 s on 16 vCPUs (AMD EPYC)."]}}